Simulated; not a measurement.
{"formula": "C18H14N4O6Zn", "space_group": "P-1", "property": "relaxed structure and formation energy", "method": {"name": "r²SCAN+rVV10", "program": "dft", "known_error": "On molecular and organic crystals with hydrogen in our tests, none with a Hubbard U, it put 14 formation energies 0.1 eV per atom below their measured enthalpies, and made volumes 5% too small, on average. Its competing phases and elements may have used any of our builds. Put on one zero, their energies agreed within 0.13 meV per atom in nine of ten, but about one magnetic run in fifty ended in another state."}, "notes": ["The hull is built from a list of measured and predicted phases of these elements, in the same method. Most of those were relaxed by a learned potential and then loosely by DFT, which in a few left the potential's cell as it was.", "The formation energy leaves out zero-point energy, which matters with so much hydrogen.", "The cohesive energy is relative to free atoms, and not to free molecules.", "An organic compound can lie far above the hull and still keep, since its bonds change only over high barriers.", "The groups are judged by their atoms' distances, and leave out bonds to metals.", "A label such as C1 counts that element's sites, in the structure's order.", "The formation energy is relative to hcp Zn, graphite, O₂ molecules, N₂ molecules and H₂ molecules.", "Our list of phases has no other structure of this formula, so none was compared."], "caution": "Some of these results are doubtful; see the notes after them.", "values": {"formation_energy_eV_per_atom": -0.233, "energy_above_hull_meV_per_atom": 294, "cohesive_energy_eV_per_atom": 5.1, "band_gap_eV": 1.46, "gap_is_direct": false, "least_direct_gap_eV": 1.49, "density_g_per_cm3": 1.87, "volume_Å3_per_atom": 9.26, "magnetic_order": "none", "covalent_groups_of_non_metals_per_formula_unit": {"C9H5N2O2": 2, "H2O": 2}, "dimensions_of_bonding": 0, "is_polar": false, "nearest_neighbours_Å": {"O–H": 0.99, "C–H": 1.08, "C–O": 1.26, "O–N": 1.27, "C–N": 1.32, "C–C": 1.37, "Zn–N": 2.06}, "neighbours": {"Zn": "2 N at 2.06 Å and 4 O (2 at 2.10 and 2 at 2.18 Å) [ZnN₂O₄ octahedron, angles 80 to 100°]", "C1": "1 H at 1.08 Å, 1 N at 1.32 Å and 1 C at 1.40 Å (N–C–C 122°)", "C2": "1 O at 1.26 Å and 2 C at 1.43 and 1.46 Å", "C3 and C9": "1 N at 1.35 Å and 2 C at 1.41 to 1.46 Å", "C4, C6, C7 and C8": "1 H at 1.08 Å and 2 C at 1.37 to 1.43 Å (C–C–C 119 to 122°)", "C5": "3 C (2 at 1.41 and 1 at 1.44 Å)", "O1": "1 C at 1.26 Å and 1 Zn at 2.10 Å (C–O–Zn 112°)", "O2": "2 H at 0.99 Å (107° apart) and 1 Zn at 2.18 Å", "O3": "1 N at 1.27 Å", "N1": "2 C at 1.32 and 1.35 Å (120° apart) and 1 Zn at 2.06 Å", "N2": "1 O at 1.27 Å and 1 C at 1.35 Å (O–N–C 117°)", "H1, H2, H3, H4 and H6": "1 C at 1.08 Å", "H5": "1 O at 0.99 Å, facing 1 N at 1.82 Å (O–H···N 173°)", "H7": "1 O at 0.99 Å, facing 1 O at 1.69 Å (O–H···O 171°)"}, "lowest_mixture_of_other_formulas": [{"formula": "NH4CH2O2N", "space_group": "Ibam", "share_of_atoms": 0.384, "formation_energy_eV_per_atom": -0.731, "structure_is_from": "the Materials Project"}, {"formula": "C", "share_of_atoms": 0.372}, {"formula": "(NH4)2CO3·H2O", "space_group": "Pnma", "share_of_atoms": 0.198, "formation_energy_eV_per_atom": -0.855, "structure_is_from": "OQMD"}, {"formula": "ZnO", "space_group": "P6_3mc", "share_of_atoms": 0.046, "formation_energy_eV_per_atom": -1.665, "structure_is_from": "the Materials Project"}], "energy_above_that_mixture_meV_per_atom": 294}, "measured": ["Measured at an unlisted temperature: a = 7.276 Å, b = 7.939 Å, c = 8.410 Å, α = 64.84°, β = 74.39° and γ = 87.01° (Baruah and Khakhlary, RSC Adv., 2014; COD 7218859). The relaxed volume is 5.8% smaller. In the measured cell, the relaxed fractional coordinates put every atom but H within 0.10 Å of its measured place, and every H within 0.27 Å. A measured place of H is often rough, above all where it was found with X-rays, which hardly see H and put it too near the atom that it is bonded to.", "Measured: volume 9.82 Å³/atom (296 K, diffraction)."], "structure": {"cell": {"a": 7.155, "b": 7.724, "c": 8.299, "alpha": 64.26, "beta": 74.46, "gamma": 83.91}, "sites": [["Zn", "1a", 0, 0, 0], ["C", "2i", 0.1062, 0.1379, 0.581], ["C", "2i", 0.1712, 0.3664, 0.8608], ["C", "2i", 0.1712, 0.3439, 0.6944], ["C", "2i", 0.1786, 0.2711, 0.3988], ["C", "2i", 0.2437, 0.4881, 0.5163], ["C", "2i", 0.2469, 0.5429, 0.8345], ["C", "2i", 0.2453, 0.4469, 0.3666], ["C", "2i", 0.3154, 0.6842, 0.6616], ["C", "2i", 0.3156, 0.6639, 0.4999], ["O", "2i", 0.1074, 0.2325, 0.0182], ["O", "2i", 0.2835, 0.8644, 0.0035], ["O", "2i", 0.4556, 0.9526, 0.3145], ["N", "2i", 0.1016, 0.1746, 0.7234], ["N", "2i", 0.3851, 0.8016, 0.3281], ["H", "2i", 0.051, -0.0022, 0.6144], ["H", "2i", 0.1812, 0.2364, 0.2848], ["H", "2i", 0.247, 0.5642, 0.9551], ["H", "2i", 0.301, 0.5523, 0.2267], ["H", "2i", 0.3297, 0.8445, 0.1122], ["H", "2i", 0.3745, 0.817, 0.6433], ["H", "2i", 0.3895, 0.9307, 0.8928]], "relaxed_in": "r²SCAN+rVV10", "before_relaxation": {"source": "a measured one from the Crystallography Open Database", "space_group": "P-1", "cell": {"a": 7.276, "b": 7.939, "c": 8.41, "alpha": 64.84, "beta": 74.39, "gamma": 87.01}, "sites": [["Zn", "1a", 0, 0, 0], ["C", "2i", 0.1092, 0.1404, 0.5825], ["C", "2i", 0.1695, 0.3648, 0.8599], ["C", "2i", 0.1733, 0.3435, 0.6947], ["C", "2i", 0.1806, 0.2738, 0.403], ["C", "2i", 0.2444, 0.4881, 0.5187], ["C", "2i", 0.2449, 0.5413, 0.8329], ["C", "2i", 0.2459, 0.4458, 0.3714], ["C", "2i", 0.3105, 0.6791, 0.6636], ["C", "2i", 0.3141, 0.6614, 0.504], ["O", "2i", 0.1073, 0.2329, 0.0143], ["O", "2i", 0.2784, 0.8756, 0.001], ["O", "2i", 0.4489, 0.9491, 0.3187], ["N", "2i", 0.104, 0.1733, 0.7238], ["N", "2i", 0.3826, 0.7985, 0.3314], ["H", "2i", 0.0635, 0.0238, 0.6028], ["H", "2i", 0.1835, 0.2454, 0.3059], ["H", "2i", 0.2486, 0.5608, 0.9335], ["H", "2i", 0.2919, 0.536, 0.2521], ["H", "2i", 0.31, 0.869, 0.092], ["H", "2i", 0.3559, 0.7923, 0.6521], ["H", "2i", 0.3591, 0.937, 0.8983]]}}, "notes_on_the_results": {"notes": ["DFT reaches this structure both by itself and after a learned potential has taken the relaxation's first steps. No distortion of lower symmetry was looked for, except any that an order of spins or orbitals brings, so the crystal may be unstable against one.", "Its volume ends 6% smaller than in the measured structure from which it began. The calculation leaves out thermal and zero-point expansion.", "The strongest bonds, judged by their lengths, form separate ZnC₁₈O₆N₄H₁₄ groups, and the shortest contact between those is O–H at 1.69 Å. Between atoms other than H it is O–O at 2.67 Å.", "No moments survive from a start with parallel spins.", "The band gap is indirect, from the zone-boundary point k = (0, 0.5, 0.5) to the zone-boundary point k = (0.5, 0, 0). The least direct gap lies at a point near k = (0.54, 0.09, 0.28). Here k is in the reciprocal axes of the conventional cell.", "In our tests on crystals of molecules, so narrow a gap in r²SCAN+rVV10 was typically 25 to 40% narrower than HSE06's, which may itself be too narrow."]}, "run_times": {"relaxation_and_ground_state": ["The learned potential PET-MAD, first guess at the structure, which DFT may not use (43 atoms): 24 s on 4 vCPUs (AMD EPYC).", "r²SCAN+rVV10 single point, 2 runs (43 atoms, spin-polarised): 9 s (3×3×3 k-mesh) and 19 s (36 k-points) on 16 vCPUs (AMD EPYC).", "r²SCAN+rVV10 relaxation, 5 runs (43 atoms): from 11 s (36 k-points, 2 steps) to 36 s (3×3×3 k-mesh, 17 steps) on 16 vCPUs (AMD EPYC), summing to 1.9 min.", "r²SCAN+rVV10 single point with band energies, 3 runs (43 atoms, 36 k-points): from 6 s (bands at 15 k-points) to 20 s (bands at 125 k-points) on 16 vCPUs (AMD EPYC), summing to 39 s.", "Together these used 49 vCPU-minutes."]}}